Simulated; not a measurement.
{"property": "migration barrier, by several methods", "host": "SiO2", "host_structure": "α-quartz", "defect": "interstitial S", "charge": -2, "unpaired_electrons": 0, "definition": "The highest point of the lowest path that was found on which the guest can travel without end in at least one direction, counted from the defect's lowest form (a form is a relaxed local minimum), at a fixed charge and spin. As for diffusion in equilibrium, the path needn't pass through that form, though a guest that starts there has to get out of it first. The guest may take a host atom's site while that atom stays beside it (within 3.3 Å for the lowest form, unless the path has a lower one, and about 4.7 Å on the way, or 0.3 Å more in the larger cell). It leaves out the energy to form the defect, and any trapping at others. That path is r²SCAN's, for travel along [0 0 1]. A rough first look in r²SCAN tried the charges +2, 0 and −2. This one was taken as the lowest of those over part of the gap. It needn't be the stable one at a given Fermi level.", "in_every_method": "The structures are r²SCAN's, in fixed supercells on the host's r²SCAN lattice, and the other methods' values are at those. A method shares the doubts of those that it builds on. There is no zero-point, thermal or spin–orbit term, and the two functionals have no added dispersion term. The values are for supercells with no spin polarisation, and a state with opposite moments on two parts of the defect can be lower. A charged cell has a uniform background, and no correction, which would nearly cancel in a barrier.", "check_against_measurements": "The only measured barriers of interstitials in oxides were of H, Li and He in TiO₂, SnO₂ and In₂O₃. The methods agreed far better with each other than with those. The search can miss a lower form or path, which no later method would mend, and a measured barrier can include trapping or be along a harder direction.", "methods": [{"method": "r²SCAN", "program": "dft", "how": "Plane-wave PAW DFT, on the host's r²SCAN lattice, with the supercell fixed and all atoms free. Forms were relaxed from many starts and joined by climbing-image elastic bands, in r²SCAN at 420 eV, in 72 sites with one mean-value k-point. The search then went on from its low forms and hops in 243 sites with the Γ point. In all it took 156 relaxations and 107 bands in r²SCAN. r²SCAN's barrier is from single points on the deciding structures, at 520 eV with one mean-value k-point. Those runs were made earlier, and aren't among the times below.", "known_error": "It missed 5 measured barriers in oxides by 0.42 eV on average (at worst 1.16 too low).", "barrier_eV": 0.46}, {"method": "HSE06", "program": "dft", "how": "r²SCAN's value, plus the change from r²SCAN to HSE06 in self-consistent single points, in 72 sites at 520 eV with one mean-value k-point.", "known_error": "It missed 5 measured barriers in oxides by 0.44 eV on average (at worst 1.17 too low).", "barrier_eV": 0.51}, {"method": "RPA+ on r²SCAN's orbitals", "program": "dft", "how": "r²SCAN's value, plus the change from r²SCAN to exact exchange with random-phase correlation and a local short-range correction, evaluated once on r²SCAN's orbitals. That is for the whole cell of 72 sites at 500 eV, without the cores' correlation, at the one k-point (½, ½, 0).", "known_error": "It missed 5 measured barriers in oxides by 0.47 eV on average (at worst 1.16 too low). Another k-point moved its change by up to 0.24 eV in a test with a small gap, and by 0.03 or less in four others.", "barrier_eV": 0.49, "each_run_with_its_scf": ["6.7 minutes on 32 vCPUs, with 14 GiB", "6.3 minutes on 32 vCPUs, with 14 GiB"]}, {"method": "RPA+ on HSE06's orbitals", "program": "dft", "how": "HSE06's value, plus the change from HSE06 to exact exchange with random-phase correlation and a local short-range correction, evaluated once on HSE06's orbitals. That is for the whole cell of 72 sites at 500 eV, without the cores' correlation, at the one k-point (½, ½, 0).", "known_error": "It missed 5 measured barriers in oxides by 0.47 eV on average (at worst 1.16 too low). Other k-points moved its change by up to 0.05 eV in five hops in Si and Ge.", "barrier_eV": 0.49, "each_run_with_its_scf": ["9.6 minutes on 32 vCPUs, with 18 GiB", "7.9 minutes on 32 vCPUs, with 18 GiB"]}, {"method": "CCSD(T) embedded in RPA+", "program": "dft", "how": "The value in RPA+ on HSE06's orbitals, plus the change when coupled cluster with singles, doubles and perturbative triples replaces it for 64 electrons on and around 1 S, 7 O and 3 Si, in the same cell and at the same k-point. It keeps about 8 to 11 virtual natural orbitals for each occupied one, with an MP2 correction for more. The rest of the crystal stays in RPA+.", "known_error": "It missed 5 measured barriers in oxides by 0.46 eV on average (at worst 1.13 too low). A larger region or more virtual orbitals moved it by up to 0.03 eV in five simple closed-shell hops.", "barrier_eV": 0.47, "each_run_with_its_scf_and_rpa": ["28.2 minutes on 32 vCPUs, with 42 GiB", "49.5 minutes on 32 vCPUs, with 42 GiB"]}], "warnings_in_those_runs": {"correlation_precision": "With these settings, the correlated method runs partly below double precision."}, "structures": {"about": "r²SCAN's places in the smaller cell, in Å, of the atoms near the change, at the minimum and then at the saddle, where like atoms are paired by nearness. The saddle needn't lie beside the minimum, so the arrows needn't show a single hop, and an atom's periodic image may be nearer to the guest than the place that is shown. A star marks CCSD(T)'s region.", "unit_cell_ang": [[4.921, 0.0, 0.0], [-2.46, 4.262, 0.0], [0.0, 0.0, 5.416]], "supercell_ang": [[9.842, 0.0, 0.0], [-4.921, 8.523, 0.0], [0.0, 0.0, 10.833]], "atoms": ["S* 0.00 0.00 0.00 → -0.12 0.78 0.54", "O* 1.38 2.08 1.09 → 2.03 2.22 1.54", "Si* 0.98 3.01 2.28 → 1.10 3.11 2.42", "Si* 2.00 0.63 0.33 → 1.97 0.79 0.54", "Si* 1.09 -1.50 -1.26 → 1.10 -1.52 -1.36", "O* 2.84 0.18 1.72 → 2.91 0.03 1.71", "O* 2.97 1.54 -0.67 → 2.90 1.55 -0.64", "O* 2.28 3.36 3.19 → 2.15 3.70 3.53", "O* 2.42 -0.76 -0.59 → 2.04 -0.64 -0.46", "O* 0.41 4.42 1.73 → 0.49 4.39 1.64", "O* -0.15 2.39 3.29 → -0.13 2.48 3.32", "O -0.03 -1.19 -2.53 → -0.12 -0.89 -2.25", "O -2.40 0.25 1.69 → -2.58 0.20 1.79", "O -2.40 1.59 -0.68 → -2.58 1.41 -0.71", "Si -1.62 -1.07 2.24 → -1.61 -1.03 2.25", "O 3.43 4.07 -0.16 → 3.40 4.14 -0.23", "Si -1.64 2.88 -1.27 → -1.63 2.64 -1.19", "O -1.53 -2.27 1.18 → -1.49 -2.17 1.11", "O -0.24 -0.76 3.01 → -0.23 -0.81 3.06", "O 0.56 -2.89 -0.51 → 0.49 -2.81 -0.58", "O -0.17 2.61 -1.89 → -0.24 2.41 -1.98", "Si 3.30 2.76 4.25 → 3.28 2.91 4.34", "Si 3.36 2.93 -1.29 → 3.29 2.93 -1.29", "Si -3.26 0.88 0.48 → -3.40 0.80 0.54"]}, "run_times": ["r²SCAN single point, in the DFT code, 2 runs (73 atoms): 7 s each on 16 vCPUs (AMD EPYC).", "HSE06 single point, in the DFT code, 2 runs (73 atoms): 20 to 23 s each on 16 vCPUs (AMD EPYC).", "RPA+ single point on r²SCAN's orbitals, in the DFT code, 2 runs (73 atoms): 381 to 401 s each on 32 vCPUs (AMD EPYC).", "RPA+ single point on HSE06's orbitals, in the DFT code, 2 runs (73 atoms): 477 to 576 s each on 32 vCPUs (AMD EPYC).", "CCSD(T) within RPA+ single point on HSE06's orbitals, in the DFT code, 2 runs (73 atoms): 1,694 to 2,973 s each on 32 vCPUs (AMD EPYC, Intel Xeon)."]}